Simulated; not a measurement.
{"material": "Ag(111) on ReB₂(11−20) (rhenium diboride structure)", "family": "metal films on borides", "design": {"metal": "Ag(111)", "substrate": "ReB2(11-20)"}, "interface": "Ag(111) on ReB₂(11−20) (rhenium diboride structure)", "metal_structure": "fcc", "model": "A clean film on a clean face, at 0 K. It is strained to a common cell with at least six of its atoms to a layer, and never to a smaller one or a multiple of that, even where the two lattices match, so it usually meets the face at many different sites. The work of adhesion is the work to part them, or twice the metal's surface energy if that is less. The contact angle follows from it by the Young–Dupré equation.", "method": "r²SCAN+rVV10 with PAW at 450 eV, in the DFT code. The learned potential PET-MAD searched for the face's reconstruction and the film's placing, and DFT relaxed the lowest that it found, with the ceramic's lower half held and the film's outer layers rigid. There is no dipole correction. Each material's crystal and surface energy, and an insulator's band edges, were calculated once beforehand, and aren't among this design's timed runs.", "check_against_measurements": {"summary": "The work of adhesion was compared with published wetting, mostly read at second hand (Samsonov 1973, Passerone 2006 and 2007, and others). Nearly all is of liquid drops, whose works were divided by 0.78, the median ratio of the liquids' measured tensions to the calculated surface energies. On 18 pairs, changes were 1.21 J/m² off, against 1.36 for predicting none. All 18 were calculated to wet fully, though 13 were measured at over 90°, perhaps on oxidised faces. Each value is then twice the metal's surface energy, whatever the substrate. With one disputed pair, Cu on TiB₂, the method is no better than predicting no change. The height is unchecked. Those pairs are all on TiB₂, ZrB₂ and HfB₂, so the other borides are unchecked, as are films of Sb, Bi and compounds.", "properties": {"work of adhesion": {"bar": "missed, with an error in a change of 1.21 J/m² where at most 0.45 was allowed, and 55% of signs right where 80% were needed", "least_change_taken_as_resolved": "1.3 J/m²"}}}, "work_of_adhesion_J_per_m2": 2.48, "work_to_part_J_per_m2": 2.77, "work_to_part_before_sides_relax_J_per_m2": 3.05, "work_to_part_by_PET_MAD_J_per_m2": 2.05, "given_back_as_sides_relax_J_per_m2": {"film": 0.22, "ceramic": 0.06}, "contact_angle_degrees": 0, "metal_surface_energy_J_per_m2": 1.24, "ceramic_surface_energy_mean_of_both_faces_J_per_m2": 4.25, "first_layer_above_highest_ceramic_atom_angstrom": 2.11, "first_layer_to_nearest_ceramic_atom": {"Ag–Re": {"least_angstrom": 2.64, "mean_angstrom": 2.88, "film_atoms": 10, "film_atoms_near_the_least": 6, "near_means_within_angstrom": 0.35}, "Ag–B": {"least_angstrom": 2.25, "mean_angstrom": 2.5, "film_atoms": 10, "film_atoms_near_the_least": 7, "near_means_within_angstrom": 0.35}}, "in_the_top_angstrom_of_a_cell_of_the_bare_face": "4 B and 2 Re", "area_angstrom2": 74.8, "film_principal_strains": [0.0351, 0.0054], "angle_as_laid_between_film_shortest_in_plane_bond_and_face_shortest_repeat_degrees": 30.7, "k_mesh": [5, 2, 1], "crystals": ["ReB₂ is indexed in P63/mmc, with a = 2.897 Å, c = 7.457 Å, as DFT relaxed it. It started from the Crystallography Open Database's entry 2310090, which PET-MAD relaxed first."], "structure_relaxed_by_PET_MAD": {"cell_angstrom": [[5.018, 0.0, 0.0], [0.0, 14.914, 0.0], [0.0, 0.0, 27.422]], "elements": ["Re", "Re", "B", "B", "B", "B", "Re", "Re", "B", "B", "B", "B", "Re", "Re", "B", "B", "B", "B", "Re", "Re", "B", "B", "B", "B", "Re", "Re", "Re", "Re", "B", "B", "B", "B", "B", "B", "B", "B", "Re", "Re", "Re", "Re", "B", "B", "B", "B", "B", "B", "B", "B", "Re", "Re", "Re", "Re", "B", "B", "B", "B", "B", "B", "B", "B", "Re", "Re", "B", "B", "B", "B", "Re", "Re", "B", "B", "B", "B", "Ag", "Ag", "Ag", "Ag", "Ag", "Ag", "Ag", "Ag", "Ag", "Ag", "Ag", "Ag", "Ag", "Ag", "Ag", "Ag", "Ag", "Ag", "Ag", "Ag", "Ag", "Ag", "Ag", "Ag", "Ag", "Ag", "Ag", "Ag", "Ag", "Ag", "Ag", "Ag", "Ag", "Ag", "Ag", "Ag", "Ag", "Ag", "Ag", "Ag"], "positions_angstrom": [[0.723, 1.864, 5.593], [0.723, 9.321, 5.593], [0.785, 4.031, 5.5], [0.785, 11.488, 5.5], [0.784, 7.153, 5.502], [0.784, 14.61, 5.502], [4.294, 5.593, 5.593], [4.294, 13.05, 5.593], [4.233, 3.425, 5.503], [4.233, 10.882, 5.503], [4.232, 0.302, 5.501], [4.232, 7.759, 5.501], [3.34, 1.864, 6.836], [3.34, 9.321, 6.836], [3.321, 4.088, 6.856], [3.321, 11.545, 6.856], [3.321, 7.097, 6.856], [3.321, 14.554, 6.856], [1.677, 5.592, 6.836], [1.677, 13.049, 6.836], [1.696, 3.369, 6.855], [1.696, 10.826, 6.855], [1.696, 0.36, 6.855], [1.696, 7.816, 6.855], [4.182, 5.593, 8.323], [4.182, 13.05, 8.323], [0.836, 1.864, 8.323], [0.836, 9.321, 8.323], [4.182, 3.37, 8.323], [4.182, 10.827, 8.323], [0.836, 4.087, 8.323], [0.836, 11.544, 8.323], [0.836, 7.098, 8.323], [0.836, 14.555, 8.323], [4.182, 0.358, 8.323], [4.182, 7.815, 8.323], [1.682, 5.594, 9.756], [1.682, 13.045, 9.758], [3.332, 1.863, 9.743], [3.343, 9.32, 9.764], [1.671, 3.381, 9.752], [1.674, 10.829, 9.779], [3.339, 4.082, 9.757], [3.35, 11.539, 9.772], [3.35, 7.104, 9.77], [3.339, 14.56, 9.758], [1.671, 0.347, 9.75], [1.675, 7.813, 9.777], [4.188, 5.585, 11.225], [4.187, 13.053, 11.232], [0.817, 1.862, 11.178], [0.852, 9.318, 11.26], [4.178, 3.362, 11.206], [4.199, 10.832, 11.237], [0.819, 4.078, 11.204], [0.842, 11.547, 11.253], [0.844, 7.093, 11.25], [0.819, 14.562, 11.206], [4.178, 0.366, 11.208], [4.2, 7.808, 11.233], [3.252, 1.864, 12.558], [3.302, 9.315, 12.573], [3.292, 4.049, 12.567], [3.316, 11.522, 12.609], [3.318, 7.112, 12.605], [3.292, 14.591, 12.569], [1.75, 5.551, 12.573], [1.748, 13.086, 12.578], [1.695, 3.365, 12.552], [1.726, 10.864, 12.636], [1.694, 0.359, 12.552], [1.728, 7.771, 12.631], [4.188, 1.816, 15.038], [1.6, 0.281, 14.855], [4.102, 4.864, 14.535], [1.59, 3.373, 14.853], [3.839, 7.79, 14.899], [1.361, 6.418, 15.071], [3.844, 10.804, 14.903], [1.126, 9.304, 14.409], [4.118, 13.709, 14.507], [1.372, 12.165, 15.066], [0.792, 1.828, 17.243], [3.236, 0.303, 17.214], [0.672, 4.782, 17.204], [3.239, 3.348, 17.208], [0.6, 7.856, 17.246], [3.203, 6.266, 17.214], [0.602, 10.719, 17.241], [3.081, 9.288, 17.187], [0.668, 13.788, 17.202], [3.199, 12.303, 17.223], [2.394, 1.827, 19.569], [-0.115, 0.336, 19.569], [2.394, 4.81, 19.569], [-0.115, 3.318, 19.569], [2.394, 7.792, 19.569], [-0.115, 6.301, 19.569], [2.394, 10.775, 19.569], [-0.115, 9.284, 19.569], [2.394, 13.758, 19.569], [-0.115, 12.267, 19.569], [4.066, 1.827, 21.922], [1.557, 0.335, 21.922], [4.066, 4.81, 21.922], [1.557, 3.318, 21.922], [4.066, 7.792, 21.922], [1.557, 6.301, 21.922], [4.066, 10.775, 21.922], [1.557, 9.284, 21.922], [4.066, 13.758, 21.922], [1.557, 12.267, 21.922]]}, "structure_relaxed_by_DFT": {"cell_angstrom": [[5.018, 0.0, 0.0], [0.0, 14.914, 0.0], [0.0, 0.0, 27.422]], "elements": ["Re", "Re", "B", "B", "B", "B", "Re", "Re", "B", "B", "B", "B", "Re", "Re", "B", "B", "B", "B", "Re", "Re", "B", "B", "B", "B", "Re", "Re", "Re", "Re", "B", "B", "B", "B", "B", "B", "B", "B", "Re", "Re", "Re", "Re", "B", "B", "B", "B", "B", "B", "B", "B", "Re", "Re", "Re", "Re", "B", "B", "B", "B", "B", "B", "B", "B", "Re", "Re", "B", "B", "B", "B", "Re", "Re", "B", "B", "B", "B", "Ag", "Ag", "Ag", "Ag", "Ag", "Ag", "Ag", "Ag", "Ag", "Ag", "Ag", "Ag", "Ag", "Ag", "Ag", "Ag", "Ag", "Ag", "Ag", "Ag", "Ag", "Ag", "Ag", "Ag", "Ag", "Ag", "Ag", "Ag", "Ag", "Ag", "Ag", "Ag", "Ag", "Ag", "Ag", "Ag", "Ag", "Ag", "Ag", "Ag"], "positions_angstrom": [[0.723, 1.864, 5.593], [0.723, 9.321, 5.593], [0.785, 4.031, 5.5], [0.785, 11.488, 5.5], [0.784, 7.153, 5.502], [0.784, 14.61, 5.502], [4.294, 5.593, 5.593], [4.294, 13.05, 5.593], [4.233, 3.425, 5.503], [4.233, 10.882, 5.503], [4.232, 0.302, 5.501], [4.232, 7.759, 5.501], [3.34, 1.864, 6.836], [3.34, 9.321, 6.836], [3.321, 4.088, 6.856], [3.321, 11.545, 6.856], [3.321, 7.097, 6.856], [3.321, 14.554, 6.856], [1.677, 5.592, 6.836], [1.677, 13.049, 6.836], [1.696, 3.369, 6.855], [1.696, 10.826, 6.855], [1.696, 0.36, 6.855], [1.696, 7.816, 6.855], [4.182, 5.593, 8.323], [4.182, 13.05, 8.323], [0.836, 1.864, 8.323], [0.836, 9.321, 8.323], [4.182, 3.37, 8.323], [4.182, 10.827, 8.323], [0.836, 4.087, 8.323], [0.836, 11.544, 8.323], [0.836, 7.098, 8.323], [0.836, 14.555, 8.323], [4.182, 0.358, 8.323], [4.182, 7.815, 8.323], [1.672, 5.598, 9.749], [1.672, 13.044, 9.75], [3.336, 1.864, 9.736], [3.354, 9.321, 9.756], [1.672, 3.379, 9.75], [1.673, 10.826, 9.778], [3.341, 4.088, 9.756], [3.351, 11.539, 9.775], [3.351, 7.104, 9.773], [3.341, 14.554, 9.758], [1.672, 0.349, 9.751], [1.673, 7.817, 9.777], [4.194, 5.587, 11.23], [4.194, 13.055, 11.235], [0.809, 1.864, 11.181], [0.836, 9.321, 11.258], [4.192, 3.351, 11.201], [4.202, 10.821, 11.24], [0.81, 4.093, 11.194], [0.832, 11.557, 11.251], [0.831, 7.084, 11.248], [0.81, 14.55, 11.196], [4.191, 0.378, 11.204], [4.202, 7.821, 11.236], [3.232, 1.868, 12.537], [3.284, 9.319, 12.562], [3.294, 4.032, 12.548], [3.326, 11.51, 12.634], [3.326, 7.13, 12.625], [3.294, 14.615, 12.554], [1.753, 5.554, 12.557], [1.753, 13.088, 12.557], [1.684, 3.388, 12.539], [1.717, 10.885, 12.647], [1.684, 0.342, 12.541], [1.717, 7.754, 12.642], [4.182, 1.812, 15.0], [1.578, 0.274, 14.802], [4.131, 4.9, 14.45], [1.568, 3.385, 14.796], [3.864, 7.777, 14.857], [1.391, 6.453, 15.032], [3.866, 10.804, 14.873], [1.113, 9.298, 14.368], [4.142, 13.658, 14.409], [1.4, 12.13, 15.021], [0.797, 1.831, 17.175], [3.225, 0.303, 17.144], [0.668, 4.787, 17.126], [3.23, 3.354, 17.133], [0.592, 7.865, 17.19], [3.208, 6.26, 17.149], [0.597, 10.719, 17.187], [3.058, 9.286, 17.104], [0.662, 13.786, 17.12], [3.203, 12.317, 17.153], [2.38, 1.83, 19.468], [-0.13, 0.339, 19.468], [2.38, 4.813, 19.468], [-0.13, 3.322, 19.468], [2.38, 7.796, 19.468], [-0.13, 6.304, 19.468], [2.38, 10.778, 19.468], [-0.13, 9.287, 19.468], [2.38, 13.761, 19.468], [-0.13, 12.27, 19.468], [4.052, 1.83, 21.821], [1.543, 0.339, 21.821], [4.052, 4.813, 21.821], [1.543, 3.322, 21.821], [4.052, 7.796, 21.821], [1.543, 6.304, 21.821], [4.052, 10.778, 21.821], [1.543, 9.287, 21.821], [4.052, 13.761, 21.821], [1.543, 12.27, 21.821]]}, "work_of_adhesion_is_capped": "The calculated work to part is larger than the metal's own work of cohesion, so the work of adhesion is the latter. The work to part is the interface's, and a margin of under about 0.1 J/m² doesn't settle which would break first.", "run_times": ["search of a film's placings with PET-MAD (112 atoms): 62 s on 16 vCPUs (Intel Xeon).", "r²SCAN+rVV10 relaxation of a slab, 5 runs (40 to 112 atoms): 34 to 257 s each on 16 vCPUs (AMD EPYC)."]}